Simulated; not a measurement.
{"series": "CC(C)O* → CCO* + C*, on the clean faces of conductors", "what_changes": "the face", "about": "These values are gathered from the members' own records, and the series may have further members that aren't given here. A pair of members is compared in the methods that have both. The methods disagree on it if two put it in opposite orders, each by more than any stated margin, and it's otherwise too close to tell if one is within that margin. Signs are counted likewise. A percentage is null where the mean size is within the margin. Agreement between methods doesn't show that they're right.", "quantities": [{"quantity": "the reaction's energy, in eV", "methods_and_checks": ["Plane-wave PAW DFT. rev-vdW-DF2 made the structures and vibrations, from starts that learned potentials proposed, and r²SCAN+rVV10, optB88-vdW and RPBE are single points on those structures. optB88-vdW is close kin to rev-vdW-DF2, so their agreement shows little, and RPBE has no dispersion, so it binds large fragments too weakly. A star marks what is adsorbed. Each fragment is alone in its cell on a clean face, where a film that grows is crowded and rough. Energies are electronic, with no zero-point energy unless they say so. Against 9 binding energies of H, O and small molecules on Ru, Rh and Ir, derived from measurements, the mean absolute error was 0.33 eV (29% of the mean size) in rev-vdW-DF2, 0.49 (43%) in r²SCAN+rVV10, 0.33 (29%) in optB88-vdW and 0.29 (25%) in RPBE. In rev-vdW-DF2, all of them were too strong. RPBE's error is mostly that of NH₃ and two alkanes, which it binds too weakly or not at all. In rev-vdW-DF2, 7 differences between them of over 0.2 eV (0.61 on average) were 25% off, and 100% had the right sign. So rev-vdW-DF2 missed our pass mark (0.2 eV and 25%, with differences under 50% off and 85% right in sign). Trends between faces are barely tested. No measured case had a halogen, a precursor or a large ligand, or was on Mo or a compound. No measured case had B, Si, P, a bare cluster or a C–C scission, and the error in an energy of formation grows with each atom."], "members": [{"member": "Mo(110)", "rev-vdW-DF2": -0.7, "r²SCAN+rVV10": -0.75, "optB88-vdW": -0.67, "RPBE": -0.75}, {"member": "Mo(321)", "rev-vdW-DF2": -0.25, "r²SCAN+rVV10": -0.33, "optB88-vdW": -0.31, "RPBE": -0.34}, {"member": "Ru(10-15)", "rev-vdW-DF2": -0.62, "r²SCAN+rVV10": -0.67, "optB88-vdW": -0.6, "RPBE": -0.72}], "agreement": {"margin": 0.05, "all methods but RPBE": {"on_each_member's_sign": {"agree": 3, "disagree": 0}, "on_each_pair's_order": {"agree": 3, "disagree": 0}}, "all methods": {"on_each_member's_sign": {"agree": 3, "disagree": 0}, "on_each_pair's_order": {"agree": 2, "disagree": 0, "too_close_to_tell": 1}}, "r²SCAN+rVV10 against rev-vdW-DF2": {"on_each_member's_sign": {"agree": 3, "disagree": 0}, "on_each_pair's_order": {"agree": 3, "disagree": 0}, "mean_difference": -0.06, "mean_absolute_difference_as_percent_of_the_mean_size": 11.5, "mean_absolute_difference_in_changes_between_members_as_percent_of_their_mean_size": 6.7}, "optB88-vdW against rev-vdW-DF2": {"on_each_member's_sign": {"agree": 3, "disagree": 0}, "on_each_pair's_order": {"agree": 3, "disagree": 0}, "mean_difference": -0.00333, "mean_absolute_difference_as_percent_of_the_mean_size": 7.0, "mean_absolute_difference_in_changes_between_members_as_percent_of_their_mean_size": 20.0}, "RPBE against rev-vdW-DF2": {"on_each_member's_sign": {"agree": 3, "disagree": 0}, "on_each_pair's_order": {"agree": 2, "disagree": 0, "too_close_to_tell": 1}, "mean_difference": -0.08, "mean_absolute_difference_as_percent_of_the_mean_size": 15.3, "mean_absolute_difference_in_changes_between_members_as_percent_of_their_mean_size": 11.1}}}, {"quantity": "the barrier, as the rise from the reactants to the highest of them, the top and the products, in eV", "methods_and_checks": ["Plane-wave PAW DFT. rev-vdW-DF2 made the structures and vibrations, from starts that learned potentials proposed, and r²SCAN+rVV10, optB88-vdW and RPBE are single points on those structures. optB88-vdW is close kin to rev-vdW-DF2, so their agreement shows little, and RPBE has no dispersion, so it binds large fragments too weakly. A star marks what is adsorbed. Each fragment is alone in its cell on a clean face, where a film that grows is crowded and rough. Energies are electronic, with no zero-point energy unless they say so. Against 15 barriers of small molecules on Ru, Rh, Ir and NiAl, derived from measurements (three are those of functionals that match molecular beams, one of them RPBE), the mean absolute error was 0.41 eV (46% of the mean size) in rev-vdW-DF2, 0.50 (55%) in r²SCAN+rVV10, 0.35 (39%) in optB88-vdW and 0.16 (18%) in RPBE. On average rev-vdW-DF2 put the 7 from the gas 0.56 eV (77%) too low, the 5 splittings on the surface 0.29 eV (31%) too low and the 3 recombinations 0.28 eV (22%) too high. In rev-vdW-DF2, 29 differences between them of over 0.2 eV (0.87 on average) were 58% off, and 86% had the right sign. So rev-vdW-DF2 missed our pass mark (0.2 eV and 25%, with differences under 50% off and 85% right in sign). RPBE met it. Trends between faces are barely tested. No measured case had a halogen, a precursor or a large ligand, or was on Mo or a silicide. No measured case had B, Si, P, a bare cluster or a C–C scission, and the error in an energy of formation grows with each atom."], "members": [{"member": "Mo(110)", "rev-vdW-DF2": 0.7, "r²SCAN+rVV10": 0.81, "optB88-vdW": 0.71, "RPBE": 0.42}, {"member": "Mo(321)", "rev-vdW-DF2": 1.03, "r²SCAN+rVV10": 1.06, "optB88-vdW": 1.03, "RPBE": 0.98}, {"member": "Ru(10-15)", "rev-vdW-DF2": 0.81, "r²SCAN+rVV10": 0.82, "optB88-vdW": 0.8, "RPBE": 0.8}], "agreement": {"margin": 0.05, "all methods but RPBE": {"on_each_member's_sign": {"agree": 3, "disagree": 0}, "on_each_pair's_order": {"agree": 2, "disagree": 0, "too_close_to_tell": 1}}, "all methods": {"on_each_member's_sign": {"agree": 3, "disagree": 0}, "on_each_pair's_order": {"agree": 2, "disagree": 0, "too_close_to_tell": 1}}, "r²SCAN+rVV10 against rev-vdW-DF2": {"on_each_member's_sign": {"agree": 3, "disagree": 0}, "on_each_pair's_order": {"agree": 2, "disagree": 0, "too_close_to_tell": 1}, "mean_difference": 0.05, "mean_absolute_difference_as_percent_of_the_mean_size": 5.9, "mean_absolute_difference_in_changes_between_members_as_percent_of_their_mean_size": 30.3}, "optB88-vdW against rev-vdW-DF2": {"on_each_member's_sign": {"agree": 3, "disagree": 0}, "on_each_pair's_order": {"agree": 3, "disagree": 0}, "mean_difference": 0.0, "mean_absolute_difference_as_percent_of_the_mean_size": 0.8, "mean_absolute_difference_in_changes_between_members_as_percent_of_their_mean_size": 6.1}, "RPBE against rev-vdW-DF2": {"on_each_member's_sign": {"agree": 3, "disagree": 0}, "on_each_pair's_order": {"agree": 3, "disagree": 0}, "mean_difference": -0.113, "mean_absolute_difference_as_percent_of_the_mean_size": 13.4, "mean_absolute_difference_in_changes_between_members_as_percent_of_their_mean_size": 81.8}}}]}